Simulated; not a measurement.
{"fragment": "HMe-amd", "formula": "C4H10N2", "abbreviations": {"HMe-amd": "N,N'-dimethylacetamidine, C4H10N2"}, "face": "ScSi(010)", "about": "Part of a network of reactions for the thermal atomic layer deposition of ScSi on itself. The slab was cut from the crystal at rev-vdW-DF2's lattice (a = 3.975, b = 9.870, c = 3.658 Å), and is 7.6 Å thick, with its lowest 50% of atoms held and Sc and Si outermost. In rev-vdW-DF2 it had the lowest surface energy of 26 endings of 9 low-index faces that aren't polar, each in its smallest cell, at chemical potentials midway between those of the film's equilibria with its two neighbouring solids. In rev-vdW-DF2's tests of this slab with Cl, CO and an adatom, a finer k-mesh than the energies' moved an energy of adsorption by up to 0.01 eV (0.6%), a wider cell (where the site was the same) by 0.007 eV (0.3%), and more held layers by 0.02 eV (1.1%), where the percentages are of those energies' mean size. Its low work function can bring the program's warning of density in the vacuum, but 7.5 Å more vacuum moved the energies of HN(CH₃)₂, CH₃ and Br by at most 0.001 eV (0.1% of their binding).", "method": "Plane-wave PAW DFT. rev-vdW-DF2 made the structures and vibrations, from starts that learned potentials proposed, and r²SCAN+rVV10, optB88-vdW and RPBE are single points on those structures. optB88-vdW is close kin to rev-vdW-DF2, so their agreement shows little, and RPBE has no dispersion, so it binds large fragments too weakly. A star marks what is adsorbed. Each fragment is alone in its cell on a clean face, where a film that grows is crowded and rough. Energies are electronic, with no zero-point energy unless they say so. The slab is Sc32Si32, with its lowest 32 atoms held, in a cell of 1.16 nm² by 25 Å, with a dipole correction. Its k-mesh is 2×2 shifted for structures and 3×3 for energies, which are extrapolated from a Gaussian smearing of 0.2 eV. Each energy had a search for lower electronic states. rev-vdW-DF2's also tested for a magnet, and the other methods have spin only where it found one. Free molecules and solids were relaxed in rev-vdW-DF2 too, in cells and meshes of their own, and each method has one cutoff for them and the slab. Atoms count as bonded within 1.22 times the sum of their covalent radii plus 0.1 Å, and hollows of different stacking aren't told apart. Wavenumbers are with the slab held still, so by the reduced mass the stretch of a bond to one of its atoms is too low, by up to about half where that atom is much the lighter.", "search": "The learned potential PET-MAD relaxed 112 starts, which were made by docking it at random sites. It then tried 96 changes to the lowest. Another learned potential relaxed 144 more starts. DFT relaxed 5 of the proposed structures.", "known_errors": ["Against 9 binding energies of H, O and small molecules on Ru, Rh and Ir, derived from measurements, the mean absolute error was 0.33 eV (29% of the mean size) in rev-vdW-DF2, 0.49 (43%) in r²SCAN+rVV10, 0.33 (29%) in optB88-vdW and 0.29 (25%) in RPBE. In rev-vdW-DF2, all of them were too strong. RPBE's error is mostly that of NH₃ and two alkanes, which it binds too weakly or not at all. In rev-vdW-DF2, 7 differences between them of over 0.2 eV (0.61 on average) were 25% off, and 100% had the right sign. So rev-vdW-DF2 missed our pass mark (0.2 eV and 25%, with differences under 50% off and 85% right in sign). Trends between faces are barely tested. No measured case had a halogen, a precursor or a large ligand, or was on Mo or a compound.", "A random 75 early fragments were searched again, about three times as hard and from another seed. In rev-vdW-DF2 that found a state over 0.1 eV lower (3% of a mean formation energy) in 6 of them, by at most 0.8 eV. The larger ones among them had had about 50 to 65 starts on PET-MAD, where later ones have 112."], "adsorption_energy_eV": {"reaction": "HMe-amd(g) → HMe-amd*", "rev-vdW-DF2": -1.67, "r²SCAN+rVV10": -1.73, "optB88-vdW": -1.81, "RPBE": -0.56, "range": "1.25 eV, 87% of their mean size (0.14 eV without RPBE)", "signs": "agree"}, "formation_energy_eV": {"reaction": "4 CH4(g) + 2 NH3(g) → HMe-amd* + 6 H2(g)", "rev-vdW-DF2": 2.88, "r²SCAN+rVV10": 3.41, "optB88-vdW": 2.68, "RPBE": 4.76, "range": "2.08 eV, 61% of their mean size (0.73 eV without RPBE)", "signs": "agree"}, "desorption": {"about": "Whole, by detailed balance with an ideal gas, assuming that every collision sticks with no barrier, on 15 sites a nm². It may react sooner. The adsorbate's atoms vibrate harmonically on a rigid slab, with imaginary modes and those under 50 cm⁻¹ raised to that, which understates the entropy of what is loosely bound.", "°C": [200, 300, 400], "rev-vdW-DF2_zero_point_change_on_adsorbing_eV": -0.01, "free_energy_of_adsorption_at_10_Pa_eV": {"rev-vdW-DF2": [-0.27, 0.02, 0.31], "r²SCAN+rVV10": [-0.33, -0.04, 0.25], "optB88-vdW": [-0.42, -0.12, 0.17]}, "log10_rate_constant_per_s": {"rev-vdW-DF2": [1.1, 4.1, 6.2], "r²SCAN+rVV10": [0.4, 3.5, 5.7], "optB88-vdW": [-0.5, 2.8, 5.1], "range": [1.6, 1.3, 1.1]}, "unbound_at_this_structure_or_too_weakly_bound_for_a_rate_in": ["RPBE"]}, "in_rev-vdW-DF2": {"bonded": "N to 1 Sc (×2); C to 2 Sc", "bonds_to_the_slab_Å": {"N5–Sc(s)": [2.0], "C6–Sc(s)": [2.4, 2.48], "N11–Sc(s)": [2.27]}, "own_bonds_Å": {"C1–N5": 1.45, "N5–C6": 1.42, "C6–C7": 1.52, "C6–N11": 1.5, "N11–C13": 1.47}, "bader_charge_e": -1.11, "bader_charges_e": {"C1": 0.36, "N5": -1.18, "C6": 0.28, "C7": -0.0, "N11": -1.06, "C13": 0.32}, "work_function_eV": {"clean": 2.93, "with_it": 3.0}, "d_band_centre_of_the_bonded_atoms_when_clean_eV": 1.38, "largest_move_of_a_slab_atom_Å": 0.43, "wavenumbers_cm-1": "55 63 92 121 176 180 189 192 217 266 285 320 355 447 475 630 681 799 890 996 1009 1016 1072 1080 1108 1127 1150 1186 1331 1380 1393 1397 1403 1423 1434 1439 1443 1457 2839 2843 2869 2900 2916 2963 2980 2981 3015 3311", "poses_and_their_eV_above_it_on_the_structures_mesh": [["N to 1 Sc (×2); C to 2 Sc", 0.0], ["N to 1 Sc (×2); C to 2 Sc", 0.06], ["N to 1 Sc (×2)", 0.1], ["C to 1 Sc (×2); N to 2 Sc; N to 1 Sc", 0.21]], "structure_Å": "C1 0.00 0.00 3.67; H2 0.56 -0.70 4.33; H3 -0.97 0.21 4.17; H4 0.56 0.95 3.64; N5 -0.17 -0.51 2.33; C6 -0.82 -1.76 2.12; C7 -0.18 -2.97 2.78; H8 0.88 -3.02 2.51; H9 -0.25 -2.95 3.89; H10 -0.65 -3.93 2.46; N11 -2.30 -1.82 2.34; H12 -2.66 -0.88 2.13; C13 -2.88 -2.32 3.60; H14 -2.53 -1.76 4.48; H15 -3.98 -2.22 3.53; H16 -2.65 -3.38 3.73; Sc(s) 0.18 -0.33 0.36; Sc(s) -2.01 -2.71 0.27"}, "run_times": ["a search for a fragment's poses with the learned potential PET-MAD (80 atoms): 385 s on 16 vCPUs (Intel Xeon).", "relaxations with a learned potential, and not DFT (80 atoms): 19 s on one shared H100.", "rev-vdW-DF2 relaxation of a slab, 6 runs (64 to 80 atoms): 66 to 546 s each on 16 vCPUs (AMD EPYC, Intel Xeon).", "rev-vdW-DF2 single point on a slab, with a search for lower electronic states, 3 runs (64 to 80 atoms): 26 to 317 s each on 16 vCPUs (AMD EPYC, Intel Xeon).", "r²SCAN+rVV10 single point on a slab, with a search for lower electronic states, 2 runs (64 to 80 atoms): 99 to 134 s each on 16 vCPUs (AMD EPYC).", "optB88-vdW single point on a slab, with a search for lower electronic states, 2 runs (64 to 80 atoms): 34 to 84 s each on 16 vCPUs (AMD EPYC, Intel Xeon).", "RPBE single point on a slab, with a search for lower electronic states, 2 runs (64 to 80 atoms): 48 to 99 s each on 16 vCPUs (Intel Xeon).", "rev-vdW-DF2 force constants of an adsorbate by finite differences in the DFT code, 3 runs (80 atoms): 305 to 821 s each on 16 vCPUs (AMD EPYC, Intel Xeon)."]}